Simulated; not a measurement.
{"formula": "Ag2CdI2Br2", "space_group": "Pmn2_1", "property": "Bader charges", "method": {"name": "r²SCAN+rVV10, with Bader's analysis of the density", "program": "our DFT code", "known_error": "In our tests on over 100 crystals, our DFT code's and VASP's mean charges of an element differed by 0.01 e in the median, and by about 0.3 e at most, in perchlorates, where our DFT code's match a calculation with all the electrons."}, "notes": ["A Bader charge is not an oxidation state: in a salt it's usually smaller, and in an alloy it also counts how the atoms share the space.", "Our own script averages the atoms' charges, and gives any maximum of the density on a bond between two like atoms of a non-metal or metalloid to those atoms.", "The values leave out spin–orbit coupling.", "The remaining notes are on the crystal's structure and ground state.", "r²SCAN+rVV10 puts Cu's and Ag's filled d levels too high, so such a compound's gap is typically 1 to 2 eV too narrow, and can close.", "With spin–orbit coupling a gap in r²SCAN+rVV10 is usually too narrow, so it needn't be nearer the real one than the gap without."], "structure": {"cell": {"a": 8.938, "b": 7.37, "c": 7.172}, "sites": [["Ag", "4b", 0.2492, 0.1738, 0], ["Cd", "2a", 0, 0.6707, 0.024], ["I", "2a", 0, 0.3225, 0.1814], ["I", "2a", 0, 0.6392, 0.6358], ["Br", "4b", 0.2524, 0.8244, 0.1258]], "relaxed_in": "r²SCAN+rVV10", "starting_structure": "a calculated one, made by putting other elements into a structure from the Materials Project or the Crystallography Open Database and relaxing it with the learned potential PET-OMat"}, "values": {"mean_charges_e": {"Ag": 0.4, "Cd": 0.92, "I": -0.35, "Br": -0.51}, "mean_basin_volumes_Å3": {"Ag": 25.0, "Cd": 21.8, "I": 44.8, "Br": 37.1}}, "ground_state": {"method": "r²SCAN+rVV10", "program": "our DFT code", "energy_above_hull_meV_per_atom": 77, "magnetic_order": "none"}, "run_times": {"this_property": ["Our DFT code, r²SCAN+rVV10 single point with Bader charges (14 atoms, 96 k-points): 24 s on 16 vCPUs (Intel Xeon)."]}}